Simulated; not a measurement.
{"molecule": "MoCl(PMe3)", "what": "How chloro(trimethylphosphine)molybdenum ionises, takes up an electron and breaks into ions, in the gas", "formula": "C3H9ClMoP", "ligands": {"PMe3": "trimethylphosphine"}, "about": "Each species is calculated as one molecule in vacuum, in its lowest form found. Molecules are chosen to fill series, and some have never been made.", "series": ["The ions of MCl(PMe3), in the gas", "The ions of MoClL (L neutral), in the gas", "The ions of MoClₙ(PMe3), in the gas", "The ions of MoCl(PMe3)ₙ, in the gas", "Ions by the loss of Cl from MCl(PMe3), in the gas", "Ions by the loss of Cl from MoClL (L neutral), in the gas", "Ions by the loss of Cl from MoClₙ(PMe3), in the gas", "Ions by the loss of Cl from MoCl(PMe3)ₙ, in the gas", "Ions by the loss of PMe3 from MCl(PMe3), in the gas", "Ions by the loss of L from MoClL (L neutral), in the gas", "Ions by the loss of PMe3 from MoClₙ(PMe3), in the gas"], "method": {"program": "PySCF 2.15.1, with density fitting. Our own code converges most of its orbitals, by direct minimisation, moves the atoms, and does some of its sums in a faster order.", "structures": "Relaxed in ωB97X-D3(BJ) and def2-TZVP (def2-SVP on C and H past 12 atoms), with core potentials beyond Kr, and with diffuse s and p functions for an anion. Differences of its forces gave the harmonic vibrations. Hirshfeld's charges and spins rest on spherical, spin-restricted Hartree–Fock atoms in their ground configurations, with fractional fillings.", "search": "A neutral's shapes, conformers and spins were searched with the learned potential OrbMol-v2, and then with DFT. Each ion was relaxed in its likely spins, first in def2-SVP, from the neutral's structure, from forms that the potential proposed and, with up to 8 atoms, from stretched and bent ones. It's the lowest form that any start reached, even if its bonds changed. Other isomers weren't searched for, and may lie lower. A second search for Mo(PMe3)⁻ started with a neutral ligand pulled off.", "energies": "Differences of single points on those structures, with all electrons and scalar relativity (X2C), in x2c-TZVPPall with diffuse s, p and d functions (on H, x2c-TZVPall with a diffuse s). Each electronic state is the lowest found in ωB97X-D3(BJ), and the other methods start from it. Open shells are unrestricted, and so is a singlet where that was found to lower it. The main method is ωB97M-V, whose VV10 term is added after convergence, and B2GP-PLYP is a double hybrid. Each species has the spin that is lowest in ωB97M-V, unless all three other functionals put another lower. PBE0, and r²SCAN more so, tend to spread a hole or an extra electron too widely, which makes such ions too stable. An anion counts only if it holds its electron, in ωB97M-V and at its own structure, since the energy of one that doesn't depends on the basis.", "CCSD(T)": "On BHandHLYP's determinant of the same state, in x2c-QZVPPall with diffuse s to f functions (on H, x2c-TZVPPall with diffuse s and p). The empty orbitals are cut to the natural ones with fillings over about 10⁻⁴, and MP2 adds the rest. The valence is correlated, with the outer core of groups 1 to 12 and the filled d shell of groups 13 and 14. It isn't extrapolated to a complete basis.", "shared_terms": "Every method's value includes the same spin–orbit shift, from two-component X2C with Boettger's screening, in a split-valence basis, with 30% exact and 70% non-collinear Slater exchange, whose spin part is scaled where a transition metal's spin would otherwise change. In tests that scaling itself lowered a state by up to 0.14 eV (2% of an ionisation energy), and which states had it isn't recorded. The shift can also miss much of a degenerate level's lowering, which matters most in small radicals of heavy metals. Adiabatic values and thresholds are for 0 K, with the same unscaled zero-point energies. Vertical ones have none. An affinity is positive where the anion lies below the neutral.", "neutrals_whose_search_was_refined_in_PBE0-D3(BJ)_in_dft": ["MoCl", "PMe3"]}, "checks_against_measurements": ["On 24 measured vertical ionisation energies of transition metals' compounds (d⁰ and d¹⁰ halides and oxides, metallocenes and two carbonyls), ωB97M-V is off by a mean of 0.22 eV (2.3%), which passes the limit of 5% that was set beforehand, as do its trends. It had no case like this one, so this counts as unchecked.", "On 23 measured adiabatic ionisation energies of transition metals' compounds (small oxides, carbonyls, Cp compounds and three monofluorides), ωB97M-V is off by a mean of 0.22 eV (2.9%), which passes the limit of 5% that was set beforehand, as do its trends. It had no case like this one, so this counts as unchecked.", "On 36 measured adiabatic electron affinities of transition metals' compounds (mostly oxides and carbonyls, with only two halides), ωB97M-V is off by a mean of 0.20 eV (9.8%), which passes the limit of 12% that was set beforehand, as do its trends. It had no case like this one, so this counts as unchecked.", "On 14 measured vertical detachment energies (two thirds of them of metal halides' closed-shell anions), ωB97M-V is off by a mean of 0.13 eV (2.7%), but that is too few to judge. It gave no value for 1 more. Its mean signed error is -2.0%, and its largest is 0.22 eV. Its differences between related molecules are 17% off, and 5 of the 5 that are clearly not zero have the right sign. The other methods' mean errors are PBE0-D3(BJ) 11.1% on 14, r²SCAN-D4 15.0% on 14, B2GP-PLYP-D3(BJ) 5.4% on 14, CCSD(T) 1.2% on 14.", "On 16 measured thresholds of dissociative ionisation (of halomethanes, three hydrides and three carbonyls), ωB97M-V is off by a mean of 0.25 eV (2.1%), which passes the limit of 3% that was set beforehand, as do its trends. It had no case like this one, so this counts as unchecked.", "Vertical affinities and the other thresholds have no check of their own."], "check_of_the_search": "120 of these molecules, of up to 25 atoms, were drawn at random and calculated again from other starts, with twice the search. Of 63 main-group ones, 59 kept their ionisation energies and adiabatic affinity within 0.05 eV (about 0.5% of an ionisation energy), and in 1 a value changed by over 0.2 eV or only one search found the ion. Of 57 with a transition metal, 54 kept their ionisation energies and adiabatic affinity within 0.05 eV (about 0.5% of an ionisation energy), and in none a value changed by over 0.2 eV or only one search found the ion.", "check_in_a_second_code": "Psi4 1.11 repeated ωB97M-V's single points for 56 small molecules drawn at random, from its own first guess and with no search for the electronic state. Of 99 adiabatic ionisation energies and affinities, 88 agree within 0.02 eV (about 0.2% of an ionisation energy, or 1% of an affinity), and 9 differ by over 0.1 eV. In 8 of those Psi4's total energies are the higher, as they would be if it stopped in a higher state. The median difference is 0.3 meV. ", "doubts": ["Some of these results are doubtful; see the notes after them."], "ionisation": {"vertical_ionisation_energy": {"eV": {"ωB97M-V": 7.09, "PBE0-D3(BJ)": 7.21, "r²SCAN-D4": 7.38, "B2GP-PLYP-D3(BJ)": 7.18, "CCSD(T)": 7.31}, "agreement": "They agree on its sign, and span 0.29 eV (4% of ωB97M-V's).", "of_which_eV": {"spin–orbit": -0.05}}, "adiabatic_ionisation_energy": {"eV": {"ωB97M-V": 6.41, "PBE0-D3(BJ)": 6.41, "r²SCAN-D4": 6.43, "B2GP-PLYP-D3(BJ)": 6.4, "CCSD(T)": 6.57}, "agreement": "They agree on its sign, and span 0.17 eV (3% of ωB97M-V's).", "of_which_eV": {"zero-point": 0.02, "spin–orbit": 0.0}}, "the_ion's_relaxation_from_the_neutral's_structure_in_ωB97M-V_eV": -0.74, "the_orbital_that_is_emptied_in_ωB97M-V": {"percent_on": {"Mo 4d": 52, "Mo 5s": 40}, "rms_radius_Å": 1.6, "without_that_electron_it_is_a": "quintet"}}, "attachment": {"vertical_electron_affinity": {"eV": {"ωB97M-V": 0.42, "PBE0-D3(BJ)": 0.23, "r²SCAN-D4": 0.23, "B2GP-PLYP-D3(BJ)": 0.12, "CCSD(T)": 0.4}, "agreement": "They agree on its sign, and span 0.30 eV (71% of ωB97M-V's).", "of_which_eV": {"spin–orbit": 0.0}}, "adiabatic_electron_affinity": {"eV": {"ωB97M-V": 0.48, "PBE0-D3(BJ)": 0.25, "r²SCAN-D4": 0.26, "B2GP-PLYP-D3(BJ)": 0.16, "CCSD(T)": 0.48}, "agreement": "They agree on its sign, and span 0.32 eV (67% of ωB97M-V's).", "of_which_eV": {"zero-point": 0.02, "spin–orbit": 0.0}}, "anion's_vertical_detachment_energy": {"eV": {"ωB97M-V": 0.53, "PBE0-D3(BJ)": 0.3, "r²SCAN-D4": 0.3, "B2GP-PLYP-D3(BJ)": 0.21, "CCSD(T)": 0.52}, "agreement": "They agree on its sign, and span 0.32 eV (60% of ωB97M-V's).", "of_which_eV": {"spin–orbit": 0.0}}, "the_ion's_relaxation_from_the_neutral's_structure_in_ωB97M-V_eV": -0.04, "the_extra_electron's_orbital_in_the_relaxed_anion_in_ωB97M-V": {"percent_on": {"Mo 5s": 59, "Mo 4d": 33, "beyond the free atoms' filled and partly filled shells": 6}, "rms_radius_Å": 2.7, "without_that_electron_it_is_a": "sextet"}}, "breaking": {"a_threshold_is": "The least energy that an electron has to bring, for two parts at rest in their lowest forms. An ion can appear later than that, since no barrier or rate of breaking is calculated, and attachment happens only at the molecule's resonances, which aren't calculated either. A negative threshold means that the step gives out energy. To break a bond into neutrals or an ion pair, an electron usually has to excite the molecule first, which can take several eV more than the energy given. Only the breaks that are listed were calculated, and another, such as one within a ligand or the loss of H2 or HX, may need less.", "breaks": [{"parts": [{"species": "Mo(PMe3)", "name": "(trimethylphosphine)molybdenum", "spins": {"Mo(PMe3)": "septet", "Mo(PMe3)⁺": "sextet", "Mo(PMe3)⁻": "sextet"}, "in_ωB97M-V_eV": {"adiabatic ionisation energy": 4.87, "adiabatic electron affinity, to Mo(PMe3)⁻ (as loosely held pieces)": 0.44}, "notes": ["Mo(PMe3)⁻ has 1 stretched or broken Mo–P bond (5.03 Å). Without the long bond, its pieces are Mo (Hirshfeld charge -0.84) and C3H9P (Hirshfeld charge -0.16).", "In the search's def2-SVP, the lowest form with the neutral's bonds is a sextet 0.1 eV higher, which may not be a minimum."]}, {"species": "Cl", "name": "chlorine atom", "spins": {"Cl": "doublet", "Cl⁺": "triplet", "Cl⁻": "singlet"}, "in_ωB97M-V_eV": {"adiabatic ionisation energy": 12.99, "adiabatic electron affinity": 3.59}}], "thresholds": [{"bond dissociation energy at 0 K": "MoCl(PMe3) → Mo(PMe3) + Cl", "eV": {"ωB97M-V": 5.05, "PBE0-D3(BJ)": 5.0, "r²SCAN-D4": 5.02, "B2GP-PLYP-D3(BJ)": 5.09, "CCSD(T)": 5.01}, "agreement": "They agree on its sign, and span 0.09 eV (2% of ωB97M-V's).", "of_which_eV": {"zero-point": -0.05, "spin–orbit": -0.04}}, {"dissociative ionisation": "e⁻ + MoCl(PMe3) → Mo(PMe3)⁺ + Cl + 2 e⁻", "eV": {"ωB97M-V": 9.92, "PBE0-D3(BJ)": 9.9, "r²SCAN-D4": 10.01, "B2GP-PLYP-D3(BJ)": 9.9, "CCSD(T)": 9.99}, "agreement": "They agree on its sign, and span 0.11 eV (1% of ωB97M-V's).", "of_which_eV": {"zero-point": -0.02, "spin–orbit": -0.04}, "dissociation_energy_of_MoCl(PMe3)⁺_into_these_in_ωB97M-V_eV": 3.5}, {"dissociative ionisation": "e⁻ + MoCl(PMe3) → Mo(PMe3) + Cl⁺ + 2 e⁻", "eV": {"ωB97M-V": 18.04, "PBE0-D3(BJ)": 17.97, "r²SCAN-D4": 18.05, "B2GP-PLYP-D3(BJ)": 17.98, "CCSD(T)": 17.91}, "agreement": "They agree on its sign, and span 0.14 eV (1% of ωB97M-V's).", "of_which_eV": {"zero-point": -0.05, "spin–orbit": -0.01}, "dissociation_energy_of_MoCl(PMe3)⁺_into_these_in_ωB97M-V_eV": 11.62}, {"dissociative attachment": "e⁻ + MoCl(PMe3) → Mo(PMe3)⁻ (as loosely held pieces) + Cl", "eV": {"ωB97M-V": 4.61, "PBE0-D3(BJ)": 4.9, "r²SCAN-D4": 4.94, "B2GP-PLYP-D3(BJ)": 4.85, "CCSD(T)": 4.54}, "agreement": "They agree on its sign, and span 0.40 eV (9% of ωB97M-V's).", "of_which_eV": {"zero-point": -0.07, "spin–orbit": -0.04}, "dissociation_energy_of_MoCl(PMe3)⁻_into_these_in_ωB97M-V_eV": 5.09}, {"dissociative attachment": "e⁻ + MoCl(PMe3) → Mo(PMe3) + Cl⁻", "eV": {"ωB97M-V": 1.47, "PBE0-D3(BJ)": 1.48, "r²SCAN-D4": 1.45, "B2GP-PLYP-D3(BJ)": 1.58, "CCSD(T)": 1.49}, "agreement": "They agree on its sign, and span 0.13 eV (9% of ωB97M-V's).", "of_which_eV": {"zero-point": -0.05, "spin–orbit": 0.0}, "dissociation_energy_of_MoCl(PMe3)⁻_into_these_in_ωB97M-V_eV": 1.94}, {"ion pair": "e⁻ + MoCl(PMe3) → Mo(PMe3)⁺ + Cl⁻ + e⁻", "eV": {"ωB97M-V": 6.33, "PBE0-D3(BJ)": 6.38, "r²SCAN-D4": 6.44, "B2GP-PLYP-D3(BJ)": 6.39, "CCSD(T)": 6.46}, "agreement": "They agree on its sign, and span 0.13 eV (2% of ωB97M-V's).", "of_which_eV": {"zero-point": -0.02, "spin–orbit": 0.0}}]}, {"parts": [{"species": "MoCl", "name": "molybdenum monochloride", "spins": {"MoCl": "sextet", "MoCl⁺": "quintet", "MoCl⁻": "septet"}, "in_ωB97M-V_eV": {"adiabatic ionisation energy": 7.99, "adiabatic electron affinity": 1.12}}, {"species": "PMe3", "name": "trimethylphosphine", "spins": {"PMe3": "singlet", "PMe3⁺": "doublet"}, "in_ωB97M-V_eV": {"adiabatic ionisation energy": 7.79}, "notes": ["No form of PMe3⁻ was found that holds its electron and lies less than 1 eV above PMe3, in ωB97X-D3(BJ) and without zero-point energy."]}], "thresholds": [{"bond dissociation energy at 0 K": "MoCl(PMe3) → MoCl + PMe3", "eV": {"ωB97M-V": 1.59, "PBE0-D3(BJ)": 1.75, "r²SCAN-D4": 1.71, "B2GP-PLYP-D3(BJ)": 1.79, "CCSD(T)": 1.72}, "agreement": "They agree on its sign, and span 0.20 eV (13% of ωB97M-V's).", "of_which_eV": {"zero-point": -0.05, "spin–orbit": 0.0}}, {"dissociative ionisation": "e⁻ + MoCl(PMe3) → MoCl⁺ + PMe3 + 2 e⁻", "eV": {"ωB97M-V": 9.59, "PBE0-D3(BJ)": 9.89, "r²SCAN-D4": 10.01, "B2GP-PLYP-D3(BJ)": 9.82, "CCSD(T)": 9.86}, "agreement": "They agree on its sign, and span 0.42 eV (4% of ωB97M-V's).", "of_which_eV": {"zero-point": -0.04, "spin–orbit": -0.05}, "dissociation_energy_of_MoCl(PMe3)⁺_into_these_in_ωB97M-V_eV": 3.17}, {"dissociative ionisation": "e⁻ + MoCl(PMe3) → MoCl + PMe3⁺ + 2 e⁻", "eV": {"ωB97M-V": 9.38, "PBE0-D3(BJ)": 9.33, "r²SCAN-D4": 9.22, "B2GP-PLYP-D3(BJ)": 9.47, "CCSD(T)": 9.57}, "agreement": "They agree on its sign, and span 0.35 eV (4% of ωB97M-V's).", "of_which_eV": {"zero-point": -0.06, "spin–orbit": 0.0}, "dissociation_energy_of_MoCl(PMe3)⁺_into_these_in_ωB97M-V_eV": 2.97}, {"dissociative attachment": "e⁻ + MoCl(PMe3) → MoCl⁻ + PMe3", "eV": {"ωB97M-V": 0.47, "PBE0-D3(BJ)": 0.61, "r²SCAN-D4": 0.53, "B2GP-PLYP-D3(BJ)": 0.71, "CCSD(T)": 0.49}, "agreement": "They agree on its sign, and span 0.24 eV (51% of ωB97M-V's).", "of_which_eV": {"zero-point": -0.06, "spin–orbit": 0.0}, "dissociation_energy_of_MoCl(PMe3)⁻_into_these_in_ωB97M-V_eV": 0.95}, {"ion pair": "e⁻ + MoCl(PMe3) → MoCl⁻ + PMe3⁺ + e⁻", "eV": {"ωB97M-V": 8.26, "PBE0-D3(BJ)": 8.19, "r²SCAN-D4": 8.04, "B2GP-PLYP-D3(BJ)": 8.39, "CCSD(T)": 8.34}, "agreement": "They agree on its sign, and span 0.35 eV (4% of ωB97M-V's).", "of_which_eV": {"zero-point": -0.07, "spin–orbit": 0.0}}]}], "notes": ["In ωB97M-V the lowest dissociative ionisation here is e⁻ + MoCl(PMe3) → MoCl + PMe3⁺ + 2 e⁻, at 9.38 eV. It's the lowest in the other methods too.", "In ωB97M-V the lowest dissociative attachment here is e⁻ + MoCl(PMe3) → MoCl⁻ + PMe3, at 0.47 eV. It's the lowest in the other methods too."]}, "structures": [{"species": "MoCl(PMe3)", "spin": "sextet", "⟨S²⟩_in_ωB97M-V": 8.76, "spins_relaxed": ["doublet", "quartet", "sextet"], "starts_relaxed": {"by the learned potential": 90, "by DFT": 6}, "in_ωB97X-D3(BJ)": {"parts": [{"part": "Mo", "count": 1, "Hirshfeld_charge_e": 0.17, "Hirshfeld_spin": 4.55}, {"part": "Cl", "count": 1, "distances_Å": {"Mo–Cl": 2.351}, "Hirshfeld_charge_e": -0.39, "Hirshfeld_spin": 0.14}, {"part": "PMe3", "count": 1, "distances_Å": {"Mo–P": 2.497}, "Hirshfeld_charge_e": 0.22, "Hirshfeld_spin": 0.31}], "angles_degrees": {"Cl–Mo–P": [180]}, "zero_point_energy_eV": 3.161, "atoms_Å": "Mo 0.000 0.000 0.000; Cl 1.327 0.438 1.891; C -1.525 0.850 -3.249; P -1.405 -0.482 -2.008; C -0.880 -1.907 -3.019; C -3.158 -0.864 -1.680; H -1.947 1.750 -2.779; H -0.519 1.097 -3.618; H -2.160 0.551 -4.097; H 0.144 -1.740 -3.382; H -0.879 -2.815 -2.398; H -1.550 -2.057 -3.880; H -3.705 -1.070 -2.613; H -3.628 -0.013 -1.165; H -3.224 -1.741 -1.020"}}, {"species": "MoCl(PMe3)⁺", "spin": "quintet", "⟨S²⟩_in_ωB97M-V": 6.02, "spins_relaxed": ["singlet", "triplet", "quintet", "septet"], "starts_relaxed": {"by the learned potential": 58, "by DFT": 8}, "in_ωB97X-D3(BJ)": {"parts": [{"part": "Mo", "count": 1, "Hirshfeld_charge_e": 0.63, "Hirshfeld_spin": 3.69}, {"part": "Cl", "count": 1, "distances_Å": {"Mo–Cl": 2.241}, "Hirshfeld_charge_e": -0.17, "Hirshfeld_spin": 0.18}, {"part": "PMe3", "count": 1, "distances_Å": {"Mo–P": 2.45}, "Hirshfeld_charge_e": 0.54, "Hirshfeld_spin": 0.13}], "angles_degrees": {"Cl–Mo–P": [94]}, "zero_point_energy_eV": 3.176, "atoms_Å": "Mo 0.000 0.000 0.000; Cl -1.698 -0.353 -1.420; C 1.685 0.010 -3.085; P 1.682 -0.910 -1.531; C 3.383 -0.894 -0.915; C 1.298 -2.624 -1.948; H 0.678 -0.019 -3.524; H 1.965 1.057 -2.904; H 2.405 -0.442 -3.785; H 3.701 0.137 -0.700; H 4.056 -1.320 -1.674; H 3.461 -1.494 0.004; H 2.029 -3.003 -2.679; H 1.333 -3.250 -1.045; H 0.288 -2.674 -2.378"}}, {"species": "MoCl(PMe3)⁻", "spin": "quintet", "⟨S²⟩_in_ωB97M-V": 6.11, "spins_relaxed": ["singlet", "triplet", "quintet", "septet"], "starts_relaxed": {"by the learned potential": 58, "by DFT": 8}, "in_ωB97X-D3(BJ)": {"parts": [{"part": "Mo", "count": 1, "Hirshfeld_charge_e": -0.39, "Hirshfeld_spin": 3.57}, {"part": "Cl", "count": 1, "distances_Å": {"Mo–Cl": 2.387}, "Hirshfeld_charge_e": -0.48, "Hirshfeld_spin": 0.08}, {"part": "PMe3", "count": 1, "distances_Å": {"Mo–P": 2.412}, "Hirshfeld_charge_e": -0.13, "Hirshfeld_spin": 0.36}], "angles_degrees": {"Cl–Mo–P": [180]}, "zero_point_energy_eV": 3.14, "atoms_Å": "Mo 0.000 0.000 0.000; Cl 0.101 -1.625 -1.745; C 0.836 3.199 1.562; P -0.114 1.639 1.766; C -1.766 2.327 2.187; C 0.455 1.139 3.440; H 0.710 3.875 2.426; H 0.499 3.703 0.644; H 1.900 2.952 1.436; H -2.190 2.801 1.290; H -1.710 3.064 3.007; H -2.431 1.500 2.475; H -0.135 0.272 3.771; H 1.506 0.824 3.377; H 0.355 1.959 4.173"}}], "notes_on_the_results": {"doubts": ["In the reference determinant of B2GP-PLYP-D3(BJ), MoCl(PMe3)⁻ is a mixture of spins (⟨S²⟩ is 6.79, against 6.00 for a pure quintet), which makes B2GP-PLYP-D3(BJ) less sure.", "In B2GP-PLYP-D3(BJ), MoCl(PMe3)⁻ slid away from the electronic state that it started in.", "The quintet of Mo(PMe3) lies too close to its septet to be sure of its spin.", "The quintet of MoCl⁻ lies too close to its septet to be sure of its spin.", "In the reference determinant of CCSD(T), MoCl(PMe3)⁻ at the neutral's structure is a mixture of spins (⟨S²⟩ is 6.57, against 6.00 for a pure quintet), which makes CCSD(T) and B2GP-PLYP-D3(BJ) less sure.", "In B2GP-PLYP-D3(BJ), MoCl(PMe3)⁻ at the neutral's structure slid away from the electronic state that it started in."]}, "run_times": ["search over shapes, conformers and spins, with the learned potential OrbMol-v2, 2 runs (14 to 15 atoms): 65 to 96 s each on 4 vCPUs (AMD EPYC).", "ωB97X-D3(BJ) relaxations of a neutral species, with its vibrations, and its single points in four functionals and with spin–orbit coupling, and its ions at that structure, its Hartree–Fock orbitals and its dipole in small fields, in PySCF, 2 runs (14 to 15 atoms): 972 to 1,452 s each on 8 vCPUs (AMD EPYC).", "CCSD(T) in a quadruple-zeta basis, in PySCF, 6 runs (15 atoms): 1,973 to 6,512 s each on 32 vCPUs (AMD EPYC, Intel Xeon).", "search over the ions' shapes, conformers and spins, with the learned potential OrbMol-v2, 3 runs (13 to 15 atoms): 29 to 92 s each on 4 vCPUs (AMD EPYC, Intel Xeon).", "ωB97X-D3(BJ) relaxations of a cation, with its vibrations, and its single points in four functionals and with spin–orbit coupling, in PySCF, 2 runs (14 to 15 atoms): 523 to 1,473 s each on 8 vCPUs (AMD EPYC).", "ωB97X-D3(BJ) relaxations of an anion, with its vibrations, and its single points in four functionals and with spin–orbit coupling, in PySCF, 2 runs (14 to 15 atoms): 1,112 to 1,688 s each on 8 vCPUs (AMD EPYC).", "CCSD(T) in a quadruple-zeta basis, in PySCF, 6 runs (14 atoms): 1,718 to 4,301 s each on 16 vCPUs (AMD EPYC, Intel Xeon).", "ωB97X-D3(BJ) relaxations of an anion, with its vibrations, and its single points in four functionals and with spin–orbit coupling, in PySCF (14 atoms): 523 s on 16 vCPUs (AMD EPYC).", "ωB97X-D3(BJ) relaxations of a neutral species, with its vibrations, and its single points in four functionals and with spin–orbit coupling, and its ions at that structure, its Hartree–Fock orbitals and its dipole in small fields, in PySCF, 3 runs (1 to 13 atoms): 20 to 248 s each on 4 vCPUs (AMD EPYC).", "CCSD(T) in a quadruple-zeta basis, in PySCF, 3 runs (1 atoms): 6 to 10 s each on 4 vCPUs (AMD EPYC).", "ωB97X-D3(BJ) relaxations of a cation, with its vibrations, and its single points in four functionals and with spin–orbit coupling, in PySCF, 3 runs (1 to 13 atoms): 14 to 298 s each on 4 vCPUs (AMD EPYC).", "ωB97X-D3(BJ) relaxations of an anion, with its vibrations, and its single points in four functionals and with spin–orbit coupling, in PySCF, 2 runs (1 to 2 atoms): 13 to 172 s each on 4 vCPUs (AMD EPYC).", "CCSD(T) in a quadruple-zeta basis, in PySCF, 5 runs (2 to 13 atoms): 37 to 280 s each on 8 vCPUs (AMD EPYC, Intel Xeon).", "ωB97X-D3(BJ) relaxations of an anion, in PySCF (13 atoms): 48 s on 4 vCPUs (AMD EPYC)."]}